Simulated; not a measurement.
{"formula": "SrCuVO4(OH)", "space_group": "P2_12_12_1", "property": "magnetic ground state among collinear orders", "method": {"name": "r²SCAN", "program": "dft", "known_error": "On insulators without a U in our tests, it told rightly whether a magnet has a net moment or is an antiferromagnet in 124 of 135, missed measured ordered moments by 0.4 μB on average, and gave an order to 9 of 22 that really have none. Its competing phases and elements may have used any of our builds. Put on one zero, their energies agreed within 0.13 meV per atom in nine of ten, but about one magnetic run in fifty ended in another state."}, "notes": ["The moments are spins alone, and a site's is that within a sphere whose radius is about 0.4 of its atom's shortest bond.", "A label such as O1 counts that element's sites, in the structure's order."], "caution": "Some of these results are doubtful; see the notes after them.", "structure": {"cell": {"a": 5.869, "b": 7.535, "c": 9.684}, "sites": [["Sr", "4a", 0.0231, 0.1352, 0.1739], ["Cu", "4a", 0.2503, 0.2536, 0.499], ["V", "4a", 0.0112, 0.6092, 0.6676], ["O", "4a", 0.0028, 0.1084, 0.4396], ["O", "4a", 0.0033, 0.9256, 0.9487], ["O", "4a", 0.0581, 0.7872, 0.5643], ["O", "4a", 0.2351, 0.1328, 0.7426], ["O", "4a", 0.2384, 0.604, 0.7757], ["H", "4a", 0.0119, 0.995, 0.4895]], "relaxed_in": "r²SCAN", "starting_structure": "a calculated one from the Materials Project"}, "values": {"magnetic_order": "antiferromagnetic", "kind_of_order_is_decided_in_this_method": true, "net_moment_μB_per_formula_unit": 0.0, "site_moments_μB": {"Cu": [0.68, -0.68], "O1": [0.07, -0.07, 0.0], "O2": [0.11, -0.11, 0.0]}, "list_of_orders": [{"order": "the ground state's order (spins opposed in half of the Cu–Cu pairs at 2.93 Å, none at 6.10 Å and none at 6.17 Å)", "energy_meV_per_magnetic_atom": -2.9}, {"order": "spins opposed in half of the Cu–Cu pairs at 2.93 Å, half at 6.10 Å and half at 6.17 Å", "energy_meV_per_magnetic_atom": -2.8}, {"order": "spins opposed in half of the Cu–Cu pairs at 2.93 Å, all at 6.10 Å and none at 6.17 Å", "energy_meV_per_magnetic_atom": -2.7}, {"order": "spins opposed in half of the Cu–Cu pairs at 2.93 Å, none at 6.10 Å and all at 6.17 Å", "energy_meV_per_magnetic_atom": -2.7}, {"order": "parallel spins", "energy_meV_per_magnetic_atom": 0}, {"order": "spins opposed in all of the Cu–Cu pairs at 2.93 Å, none at 6.10 Å and none at 6.17 Å", "energy_meV_per_magnetic_atom": 5.5}]}, "ground_state": {"method": "r²SCAN", "program": "dft", "energy_above_hull_meV_per_atom": 0}, "notes_on_the_results": {"notes": ["By their coarse meshes of k-points, the list's energies can be several meV off.", "Spins are opposed in half of the Cu–Cu pairs at 2.94 Å. The spins form (100) layers 2.9 Å apart, two up and two down.", "This is the lowest state found from 15 collinear starts. The list's distances and energies, per Cu, are from rougher runs with fewer k-points, on the structure relaxed from parallel spins. With the two compared states relaxed and with the full k-points, this state lies 3.4 meV per Cu below parallel spins. The list leaves out further states, from −2.5 up.", "Without a U, the gap in r²SCAN of a compound with moments on an open d shell can be several times too narrow."]}}